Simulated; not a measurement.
{"formula": "Na3ScNp2Se6", "space_group": "C2/m", "property": "orbital make-up of the electronic states", "method": {"name": "r²SCAN+rVV10, with Löwdin's projections of the states", "program": "our DFT code", "known_error": "In our tests on 61 crystals, our DFT code and VASP agreed within 0.05 eV on a centre and 1 point on a share nine times in ten, but another choice of orbitals often changes a share by 10 to 60% of itself, and typically moves a centre by 0.1 eV, or by 0.3 for an early metal's d and 0.7 for a metal's p."}, "notes": ["Our DFT code projects the states on free atoms' orbitals, made orthogonal by Löwdin's method, and our own script averages over energy, so counts and shares are approximate.", "A shell's centre is the mean energy of the middle 80% of its filled states, over all its element's atoms, and its marks are the means around their 10% and 90% points. Its count includes its share of the bonds, so a formally empty shell has one too.", "In reality the 5f states of Np are much changed by spin–orbit coupling and by correlation, which are left out, so their figures are only a rough guide.", "The shares of the highest filled and the lowest empty state are means over any states that are degenerate with them. Those within 0.3 eV can differ, since a flatter band nearby can outweigh that state.", "The rest of the states lies in shells that aren't named, such as most elements' outer s, or in no orbital, as between the atoms. Most metals' empty p shells aren't projected on, so their neighbours' counts and shares take in part of that weight.", "The d shells of Sc and Np are wide enough to take in part of the neighbours' states, so their weight in the filled states can be too high.", "These states are calculated without spin–orbit coupling, which would split Se 4p.", "The remaining notes are on the crystal's structure and ground state.", "A partly filled 5f shell has several states in r²SCAN, and a calculation can end in one that is up to 0.1 eV per atom above the lowest, with another gap and another ranking of the magnetic orders.", "The ground state's moments on neptunium are the spins alone, without the orbital moments that spin–orbit coupling brings. The real moments on neptunium, and their order, may be quite different, or they may vanish.", "r²SCAN puts the filled 5f levels of neptunium too high and the empty ones too low, so the real gap may be much wider than r²SCAN's.", "With spin–orbit coupling a gap in r²SCAN+rVV10 is usually too narrow, so it needn't be nearer the real one than the gap without.", "r²SCAN+rVV10 can choose the wrong magnetic order, or give one to a crystal that really has none."], "caution": "The crystal's structure or ground state is in some doubt; see the notes after the results.", "structure": {"cell": {"a": 7.164, "b": 12.412, "c": 7.237, "beta": 109.36}, "sites": [["Na", "2a", 0, 0, 0], ["Na", "4g", 0, 0.3307, 0], ["Sc", "2d", 0, 0.5, 0.5], ["Np", "4h", 0, 0.1663, 0.5], ["Se", "4i", 0.2627, 0, 0.731], ["Se", "8j", 0.2351, 0.3423, 0.7323]], "relaxed_in": "r²SCAN+rVV10", "starting_structure": "a calculated one from the Alexandria database"}, "values": {"filled_shells": {"Sc 3d": {"electrons_per_atom": 1.6, "centre_eV": null, "lower_mark_eV": null, "upper_mark_eV": -1.8}, "Np 6d": {"electrons_per_atom": 2.0, "centre_eV": null, "lower_mark_eV": null, "upper_mark_eV": -2.3}, "Np 5f": {"electrons_per_atom": 4.2, "centre_eV": -0.87, "lower_mark_eV": -2.3, "upper_mark_eV": -0.4}, "Se 4p": {"electrons_per_atom": 4.8, "centre_eV": -3.15, "lower_mark_eV": -4.4, "upper_mark_eV": -2.1}}, "shares_within_0.3_eV_of_the_valence_band_top_percent": {"Np 5f": 64, "Se 4p": 28, "Np 6d": 4, "Sc 3d": 2, "the rest": 1}, "shares_within_0.3_eV_of_the_conduction_band_bottom_percent": {"Np 6d": 43, "Sc 3d": 34, "Se 4p": 9, "Np 5f": 5, "the rest": 8}, "shares_of_the_highest_filled_state_percent": {"Np 5f": 58, "Se 4p": 39, "Np 6d": 2, "the rest": 1}, "shares_of_the_lowest_empty_state_percent": {"Np 6d": 49, "Sc 3d": 34, "Se 4p": 7, "Np 5f": 1, "the rest": 9}, "other_spins_edge_below_the_valence_band_top_eV": 1.65, "other_spins_edge_above_the_conduction_band_bottom_eV": 0.33, "top_and_bottom_have_opposite_spins": false}, "ground_state": {"method": "r²SCAN+rVV10", "program": "our DFT code", "energy_above_hull_meV_per_atom": 14, "magnetic_order": "ferromagnetic"}, "notes_on_the_results": {"notes": ["Part of Sc 3d lies far down, among the s bands, which pull its lower mark down to −8.3 eV, and can pull its centre too, which comes out at −3.30 eV, so neither is given as a value.", "Part of Np 6d lies far down, among the s bands, which pull its lower mark down to −13.2 eV, and can pull its centre too, which comes out at −4.63 eV, so neither is given as a value.", "Energies are from the valence-band top, and states are counted down to −12 eV, or −17 for Sc 3d, Np 6d and Se 4p. A shell may have gaps between its marks, so its centre is a mean and needn't be a level. Weight in a distant band can pull a mark far out, and the centre too.", "The remaining notes are on the crystal's structure and ground state.", "The gap depends on the magnetic order: on the k-points of the final runs in r²SCAN+rVV10, an order with opposed spins at +1.6 meV per Np has a gap about 0.4 eV wider than the given order's."]}, "run_times": {"this_property": ["Our DFT code, r²SCAN+rVV10 single point with density of states (12 atoms, 5×5×5 k-mesh, 800-point k-mesh for the density of states, spin-polarised): 3.4 min on 16 vCPUs (Intel Xeon)."]}}